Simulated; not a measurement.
{"formula": "Ba2PtS3", "space_group": "Immm", "property": "plasma frequency and Fermi velocity", "method": {"name": "r²SCAN+rVV10", "program": "The DFT code and BoltzTraP2 26.3.1", "known_error": "In our tests on 28 metals, its plasma frequencies missed the measured ones by 13% in the median and were mostly too high, most of all in the magnets Fe and FeSn, at 1.7 and 2.6 times the measured."}, "notes": ["BoltzTraP2 interpolated the bands from 1571 irreducible k-points. The sums over the Fermi surface are at 300 K, without spin–orbit coupling. The plasma frequency is Drude's, unscreened. All electrons are taken to have one mean free path λ, which isn't calculated. Correlations that make electrons heavier are left out.", "These are the figures of the magnetic order that is given, and can change much with that order."], "caution": "Some of these results are doubtful; see the notes after them.", "values": {"plasma_frequency_eV": 2.71, "rms_fermi_velocity_1e5_m_per_s": 4.67, "resistivity_times_mean_free_path_1e-16_ohm_m2": 40.9, "lowest_plasma_frequency_eV": 0.34, "highest_plasma_frequency_eV": 4.63, "resistivity_times_mean_free_path_along_best_axis_1e-16_ohm_m2": 14.5, "resistivity_times_mean_free_path_along_worst_axis_1e-16_ohm_m2": null, "spin_polarisation_of_current_percent": -7}, "structure": {"cell": {"a": 4.388, "b": 4.711, "c": 15.474}, "sites": [["Ba", "4i", 0, 0, 0.3557], ["Pt", "2a", 0, 0, 0], ["S", "2d", 0.5, 0, 0.5], ["S", "4i", 0, 0, 0.1544]], "relaxed_in": "r²SCAN+rVV10", "starting_structure": "a calculated one from the Open Quantum Materials Database"}, "ground_state": {"method": "r²SCAN+rVV10", "program": "dft", "energy_above_hull_meV_per_atom": 90, "magnetic_order": "ferromagnetic", "kind_of_order_is_decided_in_this_method": false}, "notes_on_the_results": {"notes": ["The plasma frequency is 4.63 eV along b, 0.64 along a and 0.34 along c, with a root mean square of 2.71.", "The resistivity times λ is 14.5 × 10⁻¹⁶ Ω m² along b, 304 along a and 1200 along c, with a harmonic mean of 40.9. A product of over 999 isn't given as a value, since it is only rough, and the k-mesh's noise can make it far too low.", "The mean plasma frequency is 1.85 eV for the majority spin and 1.98 eV for the minority spin, which add in squares. In these sums the two spins have 0.12 and 0.22 states per eV and atom, with root-mean-square velocities of 5.29 and 4.28 × 10⁵ m/s. With one relaxation time, the current's spin polarisation is 7%, in favour of the minority spin.", "Its free electrons move almost only along one direction. Such a metal often opens a gap by a Peierls distortion, which needs a larger cell or less symmetry than the relaxation allows.", "The remaining notes are on the crystal's structure and ground state.", "The magnetic order is undecided, since no order with opposed spins was tried. DFT often gives a metal weak moments that the real one lacks, so this one's may not be real.", "The moments vanish in a run with spin–orbit coupling, so the magnetic order that is given may exist only without it."]}, "run_times": {"this_property": ["r²SCAN+rVV10 single point with band energies, 8 runs (6 atoms, 576 k-points, spin-polarised): from 13 s (bands at 93 k-points) to 35 s (bands at 786 k-points) on 16 vCPUs, summing to 2.8 min.", "BoltzTraP2, band interpolation and Boltzmann transport, 4 runs (6 atoms, 8 bands): from 6 s (93 irreducible k-points) to 15 s (1,571 irreducible k-points) on 4 vCPUs (Intel Xeon), summing to 33 s.", "Together these used 47 vCPU-minutes."]}}